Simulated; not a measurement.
{"formula": "BaV2O5(SeO3)", "space_group": "Pnma", "property": "relaxed structure and formation energy", "method": {"name": "r²SCAN", "program": "dft", "known_error": "On oxides and halides in our tests, it missed measured formation enthalpies by 0.07 eV per atom and volumes by 1% on average. Its competing phases and elements may have used any of our builds. Put on one zero, their energies agreed within 0.13 meV per atom in nine of ten, but about one magnetic run in fifty ended in another state."}, "notes": ["The hull is built from a list of measured and predicted phases of these elements, in the same method. Most of those were relaxed by a learned potential and then loosely by DFT, which in a few left the potential's cell as it was.", "In our tests the cohesive energies of 22 transition metals missed by 0.4 eV per atom on average, and a compound carries its elements' errors in proportion.", "A label such as V1 counts that element's sites, in the structure's order.", "The formation energy is relative to bcc Ba, bcc V, trigonal Se and O₂ molecules.", "Our list of phases has no other structure of this formula, so none was compared.", "In our tests on thirteen oxides of pentavalent V, the gap in r²SCAN was from 13% narrower than the measured one to 30% wider, and more often wider."], "values": {"formation_energy_eV_per_atom": -2.325, "energy_above_hull_meV_per_atom": 0, "cohesive_energy_eV_per_atom": 5.38, "band_gap_eV": 2.13, "gap_is_direct": false, "least_direct_gap_eV": 2.2, "density_g_per_cm3": 4.36, "volume_Å3_per_atom": 14.17, "magnetic_order": "none", "dimensions_of_bonding": 3, "is_polar": false, "nearest_neighbours_Å": {"V–O": 1.59, "Se–O": 1.65, "Ba–O": 2.69}, "neighbours": {"Ba": "12 O at 2.69 to 3.24 Å", "V1": "6 O (1 at 1.59, 4 at 1.83 to 1.99 and 1 at 2.28 Å) [VO₆ octahedron, uneven bonds, angles 82 to 101°]", "V2": "4 O (1 at 1.63, 1 at 1.67 and 2 at 1.78 Å) [VO₄ tetrahedron, angles 105 to 113°]", "Se": "3 O (1 at 1.65 and 2 at 1.75 Å) [SeO₃ trigonal pyramid]", "O1": "2 V at 1.67 and 2.28 Å (144° apart) and 1 Ba at 2.77 Å", "O2": "1 V at 1.59 Å and 2 Ba at 3.24 Å", "O3": "1 V at 1.63 Å and 1 Ba at 2.69 Å", "O4": "1 Se at 1.65 Å and 2 Ba at 2.85 Å", "O5": "1 Se at 1.75 Å, 1 V at 1.99 Å (Se–O–V 132°) and 2 Ba at 2.99 and 3.15 Å", "O6": "2 V at 1.78 and 1.83 Å (133° apart) and 1 Ba at 2.88 Å"}, "shortest_distances_of_other_pairs_Å": {"V–V": 3.32, "Ba–V": 3.65}, "lowest_mixture_of_other_formulas": [{"formula": "BaV2O6", "space_group": "C222", "share_of_atoms": 0.562, "formation_energy_eV_per_atom": -2.843, "structure_is_from": "the Materials Project"}, {"formula": "V2O3(SeO3)2", "space_group": "P2_1/c", "share_of_atoms": 0.271, "formation_energy_eV_per_atom": -1.676, "structure_is_from": "the Materials Project"}, {"formula": "BaSe2O5", "space_group": "P2_1/c", "share_of_atoms": 0.167, "formation_energy_eV_per_atom": -1.591, "structure_is_from": "the Materials Project"}], "energy_above_that_mixture_meV_per_atom": -7}, "measured": ["Measured at an unlisted temperature: a = 13.929 Å, b = 5.379 Å and c = 8.985 Å (Yeon et al., Inorganic Chemistry, 2011; COD 4327889). The relaxed volume is 1.0% larger. In the measured cell, the relaxed fractional coordinates put every atom within 0.09 Å of its measured place.", "Measured: band gap 2.13 eV (powder, UV-vis diffuse reflectance).", "Measured: volume 14.02 Å³/atom (296 K, diffraction)."], "structure": {"cell": {"a": 14.051, "b": 5.366, "c": 9.02}, "sites": [["Ba", "4c", 0.0784, 0.25, 0.199], ["V", "4c", 0.2868, 0.25, 0.4404], ["V", "4c", 0.3391, 0.25, 0.0313], ["Se", "4c", 0.1021, 0.25, 0.7798], ["O", "4c", 0.2754, 0.25, 0.1878], ["O", "4c", 0.3043, 0.25, 0.614], ["O", "4c", 0.451, 0.25, 0.079], ["O", "4c", 0.4851, 0.25, 0.7373], ["O", "8d", 0.112, 0.0041, 0.9061], ["O", "8d", 0.1932, 0.0133, 0.4226]], "relaxed_in": "r²SCAN", "before_relaxation": {"source": "a measured one from the Crystallography Open Database", "space_group": "Pnma", "cell": {"a": 13.929, "b": 5.379, "c": 8.985}, "sites": [["Ba", "4c", 0.0768, 0.25, 0.1924], ["V", "4c", 0.2851, 0.25, 0.4332], ["V", "4c", 0.3419, 0.25, 0.0232], ["Se", "4c", 0.1009, 0.25, 0.779], ["O", "4c", 0.2772, 0.25, 0.18], ["O", "4c", 0.3011, 0.25, 0.6082], ["O", "4c", 0.4542, 0.25, 0.073], ["O", "4c", 0.4826, 0.25, 0.74], ["O", "8d", 0.1099, 0.0047, 0.9034], ["O", "8d", 0.1913, 0.0127, 0.4135]]}}, "notes_on_the_results": {"notes": ["DFT reaches this structure both by itself and after a learned potential has taken the relaxation's first steps. No distortion of lower symmetry was looked for, except any that an order of spins or orbitals brings, so the crystal may be unstable against one.", "Through its 12 O, Ba shares a face with 1 V, edges with 4 Ba, 3 V and 3 Se, and corners with 4 V. Through its 6 O, V1 shares a face with 1 Ba, edges with 3 Ba, and corners with 3 V (V–O–V 133 to 144°) and 2 Se. Through its 4 O, V2 shares corners with 4 Ba and 3 V (V–O–V 133 to 144°). Through its 3 O, Se shares edges with 3 Ba, and corners with 2 V.", "The relaxed crystal is itself among the listed phases, one from the Materials Project, and the Materials Project or the COD lists a sample in its space group.", "No moments survive from a start with parallel spins.", "The band gap is indirect, from the zone-boundary point k = (0, 0.5, 0.5) to Γ. The least direct gap lies at Γ. Here k is in the reciprocal axes of the conventional cell."]}, "run_times": {"relaxation_and_ground_state": ["The learned potential PET-OMat, first guess at the structure, which DFT may not use (48 atoms): 17 s on 4 vCPUs (AMD EPYC).", "r²SCAN single point, 3 runs (48 atoms): from 16 s (16 k-points, spin-polarised) to 29 s (60 k-points) on 16 vCPUs, summing to 62 s.", "r²SCAN relaxation, 2 runs (48 atoms): 14 s (12 k-points, 8 steps) and 44 s (16 k-points, 10 steps) on 16 vCPUs (AMD EPYC).", "r²SCAN single point with band energies, 2 runs (48 atoms, 16 k-points): 13 s (bands at 10 k-points) and 30 s (bands at 47 k-points) on 16 vCPUs (Intel Xeon).", "Together these used 45 vCPU-minutes."]}}